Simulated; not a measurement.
{"material": "amorphous Si₆₆N₃₄ at 2.391 g/cm³", "family": "covalent amorphous films", "design": {"base": "Si", "second": "N", "second_percent": 34, "third": null, "third_percent": 0, "fourth": null, "fourth_percent": 0, "packing": 90}, "nominal_atomic_percent": {"N": 34.0, "Si": 66.0}, "method": "One cell of this glass, which learned potentials quenched from the melt and DFT then relaxed. One cell's values scatter about the glass's. Springs hindered gas molecules from forming while it was hot, and where there is Si they also hinder any O from bonding to C or H. The density is an input. So fast a quench leaves far more dangling bonds than a real film has, and the composition may really crystallise or unmix. VASP then calculated the cells in r²SCAN+rVV10 at one k-point, without spin. A cell counts as relaxed if no force is over 0.15 eV/Å. A learned potential proposes how the ions follow a strain or a field, and directions in which it slides are pinned. That can leave one cell's modulus a fifth too high. The moduli are Voigt's averages, an upper bound. Neighbours are counted within 0.4 Å of the sum of their covalent radii but not across four-membered rings, and their means are over the atoms other than hydrogen. The mean bond length averages each kind of bond's median, and leaves out bonds to hydrogen. The formation energy is from the elements' crystals and molecules, whose runs had their own cutoff and k-meshes, with no correction. The electrons' responses are plain r²SCAN's. The spectrum is of independent electrons on a finer mesh, with the empty bands raised by HSE06's shift. The index is at 633 nm, from ε∞ in a finite field, with that spectrum's dispersion. A defect's absorption can pull a cell's index below √ε∞.", "check_against_measurements": {"summary": "Against measurements on deposited films, at their measured densities, this method's mean error, and its root-mean-square error in a change, were: Young's modulus 15% high and 31% (9 cases, and 4 with no value); index 31% high and 76% (10 cases, and 7 with no value); dielectric constant κ 4% low and 23% (13 cases, and 1 with no value). Over amorphous materials of all sorts, they were 1% high and 2% for 50 bond lengths, and 1% high and 13% for 53 coordination numbers. The index did no better than predicting no change. No formation energy or thermal conductivity was compared.", "properties": {"Young's modulus": {"bar": "missed, with an error in a change of 31%, against a bar of 22% and 143% for predicting no change", "least_change_taken_as_resolved": "37%"}, "dielectric constant κ": {"bar": "missed, with an error in a change of 23%, against a bar of 15% and 40% for predicting no change", "least_change_taken_as_resolved": "27%"}, "mean bond length": {"bar": "missed, with an error in a change of 2.7% among films, against a bar of 2% and 22% for predicting no change", "least_change_taken_as_resolved": "4%"}, "mean coordination number": {"bar": "missed, with an error in a change of 13% (15% among films), against a bar of 10% and 69% for predicting no change", "least_change_taken_as_resolved": "17%"}}, "failed": {"refractive index": "an error in a change of 76%, against a bar of 3.5% and 18% for predicting no change"}}, "atoms_in_the_cell": {"N": 34, "Si": 66}, "density_g_per_cm3": 2.391, "youngs_modulus_gpa": 143.919, "mean_coordination": 3.62, "mean_bond_length_angstrom": 2.056, "formation_energy_ev_per_atom": -0.434, "pressure_gpa": -6.011, "bulk_modulus_gpa": 80.506, "shear_modulus_gpa": 59.864, "failures": [], "structure_from_the_learned_potential": {"cubic_cell_side_angstrom": 11.74, "positions_angstrom": {"N": [[7.871, 7.85, 2.47], [5.444, 6.683, 3.018], [9.098, 3.42, 8.182], [2.924, 1.344, 7.266], [5.126, 2.764, 6.263], [10.921, 9.094, 6.501], [0.456, 8.578, 3.804], [10.442, 5.276, 9.766], [7.685, 4.123, 5.762], [0.213, 0.72, 7.027], [10.405, 6.653, 2.734], [6.482, 6.363, 0.467], [5.327, 0.539, 8.2], [5.89, 3.22, 8.791], [8.996, 9.48, 4.362], [9.403, 11.459, 6.416], [7.817, 5.166, 10.072], [9.192, 6.868, 0.148], [8.423, 6.686, 4.9], [5.284, 4.298, 10.897], [8.104, 8.907, 6.981], [6.33, 8.649, 4.851], [10.037, 2.526, 5.705], [7.504, 1.659, 6.874], [10.069, 9.306, 1.587], [9.847, 4.111, 0.508], [5.18, 3.973, 3.886], [7.498, 7.995, 9.785], [8.531, 6.212, 7.676], [3.735, 1.909, 10.063], [5.888, 5.696, 6.126], [8.107, 5.122, 2.632], [4.428, 4.6, 1.612], [0.265, 6.042, 11.501]], "Si": [[0.367, 7.105, 2.849], [2.605, 10.913, 10.278], [4.379, 3.469, 9.693], [8.584, 7.887, 8.317], [6.363, 9.188, 6.548], [4.409, 9.653, 11.49], [3.552, 1.269, 1.986], [1.039, 10.007, 2.906], [7.886, 8.18, 4.187], [6.78, 3.798, 10.166], [1.861, 5.497, 3.744], [5.109, 3.096, 2.301], [8.858, 3.708, 1.921], [2.32, 1.624, 4.199], [4.884, 7.872, 4.169], [0.832, 3.354, 3.526], [3.679, 0.73, 8.75], [0.14, 10.485, 9.986], [9.349, 5.667, 3.783], [8.592, 2.948, 6.574], [2.601, 1.352, 11.326], [7.681, 6.659, 10.975], [7.208, 2.09, 1.578], [7.978, 1.793, 11.011], [9.42, 7.703, 1.673], [10.306, 5.59, 11.481], [8.331, 0.332, 7.64], [0.55, 8.463, 5.555], [7.87, 11.186, 11.342], [9.386, 9.76, 6.029], [11.647, 9.545, 0.706], [7.283, 11.439, 1.877], [11.152, 0.099, 3.541], [10.504, 2.532, 0.043], [1.792, 0.398, 6.327], [10.96, 8.739, 8.292], [2.599, 9.813, 5.958], [4.811, 10.918, 1.945], [9.367, 10.397, 2.878], [10.799, 3.982, 4.937], [6.596, 9.561, 10.141], [3.419, 2.568, 6.078], [3.056, 7.266, 9.126], [3.44, 9.769, 3.611], [11.62, 0.936, 8.816], [10.654, 0.83, 5.828], [9.038, 4.996, 8.841], [3.358, 7.473, 11.501], [4.328, 6.493, 6.049], [0.706, 2.53, 10.436], [4.918, 5.546, 0.256], [9.445, 1.904, 9.086], [2.719, 4.923, 8.929], [10.828, 2.179, 2.365], [0.873, 7.13, 8.211], [7.656, 5.821, 6.194], [4.341, 5.341, 3.173], [5.936, 4.057, 5.451], [6.944, 6.431, 2.136], [6.401, 10.91, 8.151], [4.152, 8.424, 7.336], [0.444, 5.51, 9.812], [2.655, 4.827, 6.575], [5.981, 2.026, 7.561], [1.041, 7.395, 0.566], [0.613, 5.912, 5.982]]}}, "structure_relaxed_by_dft": {"cubic_cell_side_angstrom": 11.74, "positions_angstrom": {"N": [[7.857, 7.843, 2.471], [5.421, 6.699, 3.017], [9.078, 3.43, 8.116], [2.916, 1.381, 7.275], [5.117, 2.814, 6.287], [10.917, 9.056, 6.505], [0.471, 8.535, 3.811], [10.447, 5.215, 9.775], [7.671, 4.153, 5.738], [0.223, 0.748, 7.005], [10.384, 6.654, 2.755], [6.482, 6.374, 0.461], [5.313, 0.535, 8.153], [5.967, 3.156, 8.828], [9.0, 9.453, 4.361], [9.407, 11.439, 6.367], [7.82, 5.193, 10.061], [9.203, 6.863, 0.15], [8.399, 6.69, 4.9], [5.343, 4.266, 10.914], [8.09, 8.915, 6.98], [6.304, 8.649, 4.857], [10.02, 2.505, 5.676], [7.472, 1.648, 6.764], [10.059, 9.302, 1.592], [9.863, 4.126, 0.577], [5.152, 4.001, 3.89], [7.511, 8.043, 9.803], [8.537, 6.228, 7.686], [3.739, 1.945, 10.049], [5.883, 5.723, 6.135], [8.082, 5.12, 2.635], [4.445, 4.619, 1.603], [0.288, 5.956, 11.494]], "Si": [[0.345, 7.075, 2.842], [2.601, 10.964, 10.286], [4.451, 3.477, 9.681], [8.595, 7.903, 8.32], [6.353, 9.208, 6.543], [4.389, 9.665, 11.492], [3.548, 1.303, 1.99], [1.039, 9.967, 2.893], [7.864, 8.177, 4.184], [6.863, 3.767, 10.202], [1.837, 5.476, 3.724], [5.089, 3.107, 2.303], [8.831, 3.694, 1.937], [2.331, 1.619, 4.21], [4.852, 7.888, 4.166], [0.836, 3.325, 3.543], [3.687, 0.753, 8.749], [0.164, 10.484, 9.97], [9.32, 5.673, 3.791], [8.559, 2.948, 6.524], [2.565, 1.445, 11.307], [7.686, 6.673, 10.971], [7.176, 2.045, 1.602], [8.205, 1.86, 10.957], [9.409, 7.693, 1.677], [10.305, 5.573, 11.476], [8.334, 0.355, 7.565], [0.567, 8.448, 5.573], [7.761, 11.326, 11.446], [9.389, 9.739, 6.023], [11.628, 9.515, 0.682], [7.278, 11.452, 2.011], [11.173, 0.084, 3.548], [10.468, 2.509, 0.099], [1.818, 0.406, 6.327], [10.982, 8.701, 8.291], [2.602, 9.832, 5.96], [4.812, 10.954, 1.954], [9.368, 10.386, 2.897], [10.795, 3.965, 4.946], [6.589, 9.618, 10.145], [3.417, 2.614, 6.093], [3.025, 7.315, 9.11], [3.421, 9.778, 3.596], [11.622, 0.97, 8.796], [10.659, 0.816, 5.813], [9.049, 4.989, 8.833], [3.351, 7.446, 11.478], [4.324, 6.515, 6.052], [0.641, 2.612, 10.419], [4.931, 5.542, 0.229], [9.436, 1.871, 8.949], [2.849, 4.99, 8.954], [10.838, 2.174, 2.391], [0.818, 6.955, 8.272], [7.644, 5.844, 6.212], [4.313, 5.361, 3.162], [5.923, 4.091, 5.447], [6.924, 6.426, 2.136], [6.408, 10.931, 8.107], [4.131, 8.436, 7.338], [0.512, 5.132, 9.887], [2.706, 4.858, 6.616], [5.996, 2.027, 7.537], [1.024, 7.329, 0.546], [0.615, 5.914, 6.024]]}}, "run_times": ["melt and quenches on learned NEPs in LAMMPS, and an anneal on PET-MAD-S 1.6, 6 runs (100 atoms): 2,587 to 3,400 s each on 4 vCPUs (Intel Xeon).", "r²SCAN+rVV10 relaxation in VASP, 6 runs (100 atoms): 440 to 1,221 s each on 16 vCPUs (AMD EPYC, Intel Xeon).", "r²SCAN response to a field in VASP, 3 runs (100 atoms): 2,255 to 2,435 s each on 16 vCPUs (AMD EPYC).", "r²SCAN response to a field in VASP (again, by damped steps, as the Born charges had missed their sum rule), 2 runs (100 atoms): 4,104 to 5,099 s each on 16 vCPUs (AMD EPYC, Intel Xeon).", "r²SCAN+rVV10 force constants in VASP, 3 runs (100 atoms): 830 to 1,089 s each on 16 vCPUs (AMD EPYC).", "r²SCAN+rVV10 elastic constants in VASP, 6 runs (100 atoms): 748 to 1,841 s each on 16 vCPUs (AMD EPYC, Intel Xeon).", "HSE06 levels in VASP, 4 runs (100 atoms): 105 to 168 s each on 16 vCPUs (AMD EPYC, Intel Xeon).", "r²SCAN optical spectrum in VASP, 4 runs (100 atoms): 417 to 746 s each on 16 vCPUs (AMD EPYC, Intel Xeon).", "r²SCAN response to a field in VASP, with no result: 103 s on 16 vCPUs (AMD EPYC)."]}